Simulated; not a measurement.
{"formula": "C8H22I4N2Pb", "space_group": "P2_1/c", "property": "electric field gradients and quadrupole couplings", "method": {"name": "r²SCAN+rVV10", "program": "dft", "known_error": "In our tests on 74 crystals, 83 quadrupole couplings of various elements lay typically 10% from the measured ones, and within 25% four times in five, though small ones can be far off."}, "notes": ["The gradients are for atoms at rest. Vzz is the tensor's principal value of largest size. A coupling is the size of eQVzz/h, for the isotope's tabulated quadrupole moment Q (Stone, IAEA, INDC(NDS)-0833, 2021). A site's number counts its element's sites in the structure's order.", "Spin–orbit coupling is left out, which can move the gradients at and beside Pb and I. In our tests it moved some heavy elements' by next to nothing, and Bi's in Bi₂Se₃ by over half.", "We haven't compared a gradient at Pb with measurement, so the known error doesn't cover it.", "Our tests had no ²H, and no ¹⁴N in a molecule. Where water or a CH₃, NH₃ or NH₄ group turns, a measured coupling is an average, and can be far smaller.", "The remaining notes are on the crystal's structure and ground state.", "Without spin–orbit coupling, the gap in r²SCAN+rVV10 of a halide of Tl or Pb is typically about 10% too narrow.", "With spin–orbit coupling a gap in r²SCAN+rVV10 is usually too narrow, so it needn't be nearer the real one than the gap without."], "caution": "Some of these results are doubtful; see the notes after them.", "structure": {"cell": {"a": 13.538, "b": 8.207, "c": 9.015, "beta": 106.07}, "sites": [["N", "4e", 0.2051, 0.0134, 0.4968], ["H", "4e", 0.1465, 0.5349, 0.0355], ["H", "4e", 0.185, 0.4911, 0.878], ["H", "4e", 0.212, 0.1353, 0.5278], ["H", "4e", 0.2882, 0.7045, 0.0404], ["H", "4e", 0.2855, 0.5815, 0.2937], ["H", "4e", 0.3576, 0.5332, 0.0024], ["H", "4e", 0.3501, 0.0909, 0.7528], ["H", "4e", 0.4358, 0.7564, 0.2908], ["H", "4e", 0.4318, 0.6299, 0.5415], ["H", "4e", 0.4431, 0.1632, 0.9745], ["H", "4e", 0.502, 0.5861, 0.2492], ["Pb", "2a", 0, 0, 0], ["C", "4e", 0.3037, 0.5752, 0.0647], ["C", "4e", 0.3426, 0.541, 0.2361], ["C", "4e", 0.4452, 0.6245, 0.3087], ["C", "4e", 0.4875, 0.5896, 0.4812], ["I", "4e", 0.0458, 0.6808, 0.2102], ["I", "4e", 0.2421, 0.0702, 0.1247]], "relaxed_in": "r²SCAN+rVV10", "starting_structure": "a measured one from the Crystallography Open Database"}, "values": {"sites": {"N": {"Vzz_1e21_V_per_m2": 1.32, "asymmetry": 0.25, "isotope": "14N", "quadrupole_coupling_size_MHz": 0.654, "highest_NQR_line_MHz": 0.531}, "H1": {"Vzz_1e21_V_per_m2": 2.95, "asymmetry": 0.02, "isotope": "2H", "quadrupole_coupling_size_MHz": 0.204, "highest_NQR_line_MHz": 0.154}, "H2": {"Vzz_1e21_V_per_m2": 2.95, "asymmetry": 0.03, "isotope": "2H", "quadrupole_coupling_size_MHz": 0.204, "highest_NQR_line_MHz": 0.154}, "H3": {"Vzz_1e21_V_per_m2": 2.75, "asymmetry": 0.02, "isotope": "2H", "quadrupole_coupling_size_MHz": 0.19, "highest_NQR_line_MHz": 0.143}, "H4": {"Vzz_1e21_V_per_m2": 2.62, "asymmetry": 0.08, "isotope": "2H", "quadrupole_coupling_size_MHz": 0.181, "highest_NQR_line_MHz": 0.14}, "H5": {"Vzz_1e21_V_per_m2": 2.67, "asymmetry": 0.04, "isotope": "2H", "quadrupole_coupling_size_MHz": 0.184, "highest_NQR_line_MHz": 0.14}, "H6": {"Vzz_1e21_V_per_m2": 2.68, "asymmetry": 0.07, "isotope": "2H", "quadrupole_coupling_size_MHz": 0.185, "highest_NQR_line_MHz": 0.142}, "H7": {"Vzz_1e21_V_per_m2": 2.68, "asymmetry": 0.05, "isotope": "2H", "quadrupole_coupling_size_MHz": 0.185, "highest_NQR_line_MHz": 0.141}, "H8": {"Vzz_1e21_V_per_m2": 2.71, "asymmetry": 0.03, "isotope": "2H", "quadrupole_coupling_size_MHz": 0.187, "highest_NQR_line_MHz": 0.142}, "H9": {"Vzz_1e21_V_per_m2": 2.73, "asymmetry": 0.03, "isotope": "2H", "quadrupole_coupling_size_MHz": 0.189, "highest_NQR_line_MHz": 0.143}, "H10": {"Vzz_1e21_V_per_m2": 2.74, "asymmetry": 0.04, "isotope": "2H", "quadrupole_coupling_size_MHz": 0.189, "highest_NQR_line_MHz": 0.144}, "H11": {"Vzz_1e21_V_per_m2": 2.69, "asymmetry": 0.03, "isotope": "2H", "quadrupole_coupling_size_MHz": 0.186, "highest_NQR_line_MHz": 0.14}, "Pb": {"Vzz_1e21_V_per_m2": -9.02, "asymmetry": 0.65}, "C1": {"Vzz_1e21_V_per_m2": 4.12, "asymmetry": 0.1}, "C2": {"Vzz_1e21_V_per_m2": 0.94, "asymmetry": 0.54}, "C3": {"Vzz_1e21_V_per_m2": 0.53, "asymmetry": 0.81}, "C4": {"Vzz_1e21_V_per_m2": -0.51, "asymmetry": 0.74}, "I1": {"Vzz_1e21_V_per_m2": 26.9, "asymmetry": 0.37, "Vzz_axis": "at 72° to the line to its nearest atom, an H", "isotope": "127I", "quadrupole_coupling_size_MHz": 447, "highest_NQR_line_MHz": 131}, "I2": {"Vzz_1e21_V_per_m2": 15.0, "asymmetry": 0.59, "Vzz_axis": "at 89° to the line to its nearest atom, an H", "isotope": "127I", "quadrupole_coupling_size_MHz": 249, "highest_NQR_line_MHz": 70.6}}}, "ground_state": {"method": "r²SCAN+rVV10", "program": "dft", "energy_above_hull_meV_per_atom": 44, "magnetic_order": "none"}, "notes_on_the_results": {"notes": ["By Löwdin's projections, I1's p orbital along the axis of Vzz holds 1.64 electrons, and the two across it 1.90 each on average; I2's p orbital along the axis of Vzz holds 1.75 electrons, and the two across it 1.90 each on average. These counts move charge from anions to cations, so they compare only between sites with like neighbours, and to about 0.03 electron. In our tests such counts followed large changes of a gradient, but not always those of about 10%.", "Where the asymmetry is near 1, Vzz's sign and axis say little.", "The remaining notes are on the crystal's structure and ground state.", "The ground state's band edges weren't searched for again with spin–orbit coupling, so its gap with that may be too wide."]}, "run_times": {"this_property": ["r²SCAN+rVV10 single point with electric field gradients (74 atoms, 48 k-points): 31 s on 16 vCPUs (AMD EPYC).", "r²SCAN+rVV10 single point (74 atoms, 48 k-points): 60 s on 16 vCPUs (AMD EPYC).", "Together these used 24 vCPU-minutes."]}}